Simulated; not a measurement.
{"formula": "FeSn2(BO3)2", "space_group": "C2/m", "property": "Mössbauer parameters", "of": {"nucleus": "119Sn"}, "method": {"name": "r²SCAN+rVV10", "program": "dft", "known_error": "In our tests its isomer shifts missed 27 measured ones by 0.12 mm/s on average, and its splittings were typically a quarter off, and too large for tin(II)."}, "notes": ["The parameters are for atoms at rest. Velocities are for the γ ray of 23.87 keV. They are calculated without the U, on the structure and in the magnetic order that r²SCAN+U+rVV10 gave. The splitting has the sign of eQVzz, for the excited level's tabulated quadrupole moment Q of −132 mb (Stone, IAEA, INDC(NDS)-0833, 2021).", "The hyperfine field rests on the calculated magnetic order, leaves out its orbital and dipolar parts, and isn't given as a value. At Sb in Pd₂MnSb it was 15% too large (Phys. Rev. C 13, OSTI 7362589).", "The isomer shift is against CaSnO₃ or SnO₂, from the density at the nucleus by a straight line that is fitted to the measured shifts of 27 sites. How well it ranks similar crystals hasn't been tested.", "Spin–orbit coupling is left out, which can move the gradients at and beside Sn. In our tests it moved some heavy elements' by next to nothing, and Bi's in Bi₂Se₃ by over half.", "The gradients are those of the magnetic state, whose order, uneven filling of the orbitals or slight distortion can give a site a gradient or an asymmetry that the structure's symmetry forbids.", "The remaining notes are on the crystal's structure and ground state.", "In our tests on oxides, the gap in r²SCAN with a U missed measured ones by 0.5 eV on average, and was about as often too wide as too narrow.", "r²SCAN+U+rVV10 can choose the wrong magnetic order, or give one to a crystal that really has none."], "caution": "The crystal's structure or ground state is in some doubt; see the notes after the results.", "structure": {"cell": {"a": 8.021, "b": 5.64, "c": 6.283, "beta": 96.93}, "sites": [["Fe", "2a", 0, 0, 0], ["Sn", "4i", 0.2901, 0, 0.6714], ["B", "4i", 0.3982, 0, 0.1517], ["O", "4i", 0.2568, 0, 0.0064], ["O", "8j", -0.0192, 0.2938, 0.2241]], "relaxed_in": "r²SCAN+U+rVV10 (U = 2.5 eV on Fe)", "starting_structure": "a calculated one from the Open Quantum Materials Database"}, "values": {"sites": {"Sn": {"isomer_shift_mm_per_s": 3.14, "quadrupole_splitting_mm_per_s": 2.13, "Vzz_1e21_V_per_m2": -25.5, "asymmetry": 0.19, "Vzz_axis": "at 48° to its shortest bond (to O)", "contact_hyperfine_field_T": null}}}, "ground_state": {"method": "r²SCAN+U+rVV10", "program": "dft", "energy_above_hull_meV_per_atom": 152, "magnetic_order": "antiferromagnetic"}, "notes_on_the_results": {"notes": ["At Sn the calculation gives a contact hyperfine field of size 1.9 T.", "By Löwdin's projections, Sn's valence shell holds 1.66 s and 1.36 p electrons, of which the p orbital along the axis of Vzz holds 0.60 electrons, and the two across it 0.38 each on average. These counts move charge from anions to cations, so they compare only between sites with like neighbours, and to about 0.03 electron. In our tests such counts followed large changes of a gradient, but not always those of about 10%. In a few test crystals an s electron was worth about +3.6 mm/s of shift, and a p electron −0.4.", "The remaining notes are on the crystal's structure and ground state.", "The crystal's relaxation moved far from the starting structure.", "The electrons with a U may settle in several states, and this is the lowest that a search found in this cell."]}, "run_times": {"this_property": ["r²SCAN+rVV10 single point, 3 runs (22 atoms, spin-polarised): from 25 s (40 k-points) to 71 s (140 k-points) on 16 vCPUs (AMD EPYC), summing to 2.7 min.", "r²SCAN+rVV10 single point with electric field gradients (22 atoms, 140 k-points, spin-polarised): 62 s on 16 vCPUs (AMD EPYC).", "Together these used 59 vCPU-minutes."]}}